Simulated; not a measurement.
{"material": "amorphous Si₀.₇Al₀.₃O₁.₈₅ on monolayer MoS₂", "family": "amorphous insulators on monolayer channels", "design": {"channel": "MoS2", "host": "Si", "guest": "Al", "share": 0.3, "nitrogen": 0}, "what": "one periodic stack of amorphous Si₀.₇Al₀.₃O₁.₈₅ and monolayer MoS₂, with two interfaces", "formula": "Al14Mo12H8O89S24Si32", "method": "A stack is periodic, with one perfect trigonal prismatic sheet of 12 formula units between the two faces of a film of the insulator. The film was melted and quenched alone by the learned potential PET-MAD, with every mass set to 25 u, and four hydrogens on each face, which extra anions balance (two H₂O in an oxide). Restraints kept it within 21 Å, the anions apart, and each hydrogen on an anion near its face. That potential, with D3's dispersion, laid the sheet on the film and set the stack's height. Then r²SCAN+rVV10 relaxed its atoms for up to about eight steps at Γ, and r²SCAN at one other k-point lined up the sheet and the film's middle by the potentials at their atoms. The insulator's edges are medians over 6 cells of the glass alone, which PET-MAD quenched and r²SCAN relaxed. They are from PBE0 with 1/ε∞ of exact exchange, in one snapshot of PET-MAD's zero-point and 300 K vibrations. The sheet is cut from the 2H crystal, as r²SCAN+rVV10 relaxes that. Its edges are the free sheet's in HSE06, each moved as spin–orbit coupling moves r²SCAN's. The code is our DFT code, but for the crystal, the spin–orbit shifts and the glass's ε∞, which are VASP's.", "check_against_measurements": {"summary": "This method failed its check, against 20 barriers for holes by photoemission on MoS₂ and WS₂ of one or more layers. A change of insulator was 1.31 eV off (root mean square), where 0.5 was allowed and predicting no change gives 1.28. The values were 1.0 eV off, and the worst, one each of TiO₂ and ZnO, 2.5 eV. Three changes of channel on silica were 0.95 eV off, against 0.57. Six conduction edges by internal photoemission were from 0.4 eV too low to 1.4 eV too high. These figures are from before hydrogen was tethered to the anions in the melt. The channel's gap, which the barrier for electrons subtracts, is unchecked, as are the density, the permittivity and the bonds.", "properties": {}}, "caveats": ["The barriers rest on the dipoles of the film's faces, which the potential and the assumed amount of hydrogen set, and the standard errors leave that out. The potential feels no long-range field, and nothing keeps a film unpolarised. So a stack's barriers are for the film's middle, between faces whose own can differ by 2 eV. An insulator that is grown on a sheet may meet it quite differently, and its screening of the sheet's gap isn't included.", "A stack has a gap if r²SCAN gives it over 0.3 eV at its one k-point. The others are averaged in, and the mean is unsound if they are the majority.", "By our own rule, a cell is partly crystallised if its cations' strongest Bragg peak is over half a perfect crystal's. Glassy ones have 0.15 to 0.4 of it, and some lie between.", "The hybrid's gaps of these glasses can miss those of real films by about 2 eV either way. Silica's is 9.9 eV against a measured 8.9 (Afanas'ev and Stesmans, 2000).", "The quick quench leaves defects in some films, such as molecules of water, or silicon with under four anions."], "against_photoemission": "This very pair wasn't compared. In the check's SiO₂ on monolayer MoS₂, the insulator's conduction edge over the channel's valence edge is 1.41 eV above one group's measured value. In the check's SiO₂ on multilayer MoS₂, the insulator's conduction edge over the channel's valence edge is 0.97 eV above one group's measured value. This design may miss by another amount.", "this_stack": {"electron_barrier_ev": 3.762, "hole_barrier_ev": 3.088, "r2scan_gap_at_one_k_point_ev": 2.108}, "mean_of_all_stacks": {"electron_barrier_ev": 3.076, "hole_barrier_ev": 3.774, "percent_with_a_gap": 93.75}, "partly_crystallised": false, "strongest_bragg_peak_of_the_cations": 0.224, "closest_pair_across_without_hydrogen": {"atoms": "S–O", "angstrom": 2.94}, "hydrogens_on_no_anion": 0, "oxygens_with_two_or_more_hydrogens": 0, "silicons_with_under_four_anions": 0, "quench_ps": 13.8, "structure_from_learned_potential": {"lattice_angstrom": [[11.0, 0.0, 0.0], [-5.5, 9.526, 0.0], [0.0, 0.0, 27.388]], "sites_fractional": [["Mo", 0.162, 0.6559, 0.0453], ["S", 0.8332, 0.3254, 0.9909], ["S", 0.8315, 0.3248, 0.1031], ["Mo", 0.3303, 0.9907, 0.0456], ["S", 0.9945, 0.6574, 0.9898], ["S", 0.9984, 0.6578, 0.1035], ["Mo", 0.1634, 0.1566, 0.0467], ["S", 0.8306, 0.8233, 0.9908], ["S", 0.8303, 0.8239, 0.1041], ["Mo", 0.3299, 0.4899, 0.0465], ["S", 0.996, 0.1562, 0.9903], ["S", 0.9975, 0.1573, 0.1039], ["Mo", 0.497, 0.8235, 0.0455], ["S", 0.1631, 0.4886, 0.9894], ["S", 0.1643, 0.492, 0.1031], ["Mo", 0.4971, 0.324, 0.047], ["S", 0.1619, 0.9895, 0.9896], ["S", 0.1652, 0.9906, 0.1033], ["Mo", 0.6633, 0.6567, 0.0473], ["S", 0.3312, 0.3235, 0.9903], ["S", 0.33, 0.3239, 0.1035], ["Mo", 0.8302, 0.9902, 0.0472], ["S", 0.4972, 0.6558, 0.9897], ["S", 0.4955, 0.6579, 0.1032], ["Mo", 0.664, 0.1574, 0.0467], ["S", 0.3299, 0.8236, 0.9885], ["S", 0.3293, 0.8227, 0.1008], ["Mo", 0.8305, 0.4919, 0.0472], ["S", 0.4986, 0.1591, 0.9897], ["S", 0.4964, 0.1563, 0.1032], ["Mo", 0.9968, 0.8232, 0.0471], ["S", 0.6637, 0.4909, 0.9904], ["S", 0.662, 0.4897, 0.1042], ["Mo", 0.9986, 0.3237, 0.047], ["S", 0.6649, 0.9909, 0.9898], ["S", 0.6618, 0.99, 0.1033], ["O", 0.6943, 0.3074, 0.8916], ["O", 0.5565, 0.9982, 0.7432], ["Al", 0.8113, 0.2624, 0.861], ["Al", 0.6626, 0.3966, 0.8419], ["O", 0.4901, 0.7393, 0.7608], ["Si", 0.3591, 0.1632, 0.2751], ["O", 0.0211, 0.723, 0.4641], ["O", 0.7489, 0.5544, 0.648], ["O", 0.474, 0.0753, 0.5658], ["O", 0.7214, 0.563, 0.8649], ["Si", 0.2462, 0.2072, 0.5494], ["Al", 0.3989, 0.9798, 0.7193], ["Si", 0.8808, 0.9415, 0.8014], ["O", 0.2144, 0.2466, 0.6016], ["Al", 0.1762, 0.3183, 0.3036], ["Si", 0.5454, 0.4389, 0.5154], ["O", 0.5345, 0.6132, 0.8307], ["O", 0.407, 0.3036, 0.5355], ["O", 0.0347, 0.5713, 0.796], ["O", 0.0169, 0.6452, 0.6677], ["O", 0.466, 0.6786, 0.3072], ["O", 0.3559, 0.8771, 0.2008], ["O", 0.7887, 0.5247, 0.2194], ["O", 0.4485, 0.1507, 0.3205], ["O", 0.2217, 0.4795, 0.2778], ["Al", 0.7786, 0.8569, 0.4938], ["O", 0.6606, 0.4885, 0.5582], ["Si", 0.9439, 0.9688, 0.3829], ["O", 0.6121, 0.8274, 0.4983], ["O", 0.9085, 0.6333, 0.3033], ["O", 0.1475, 0.2339, 0.5112], ["O", 0.0604, 0.2879, 0.3502], ["Si", 0.9016, 0.4607, 0.7663], ["Si", 0.7453, 0.0101, 0.3102], ["Si", 0.6157, 0.8944, 0.7442], ["O", 0.7149, 0.8222, 0.882], ["O", 0.4314, 0.0445, 0.6611], ["Si", 0.0307, 0.5856, 0.4781], ["Si", 0.8765, 0.7177, 0.4482], ["O", 0.2657, 0.998, 0.2567], ["O", 0.4949, 0.8286, 0.8502], ["O", 0.7844, 0.7001, 0.4951], ["O", 0.0918, 0.5863, 0.5363], ["Si", 0.0854, 0.258, 0.4061], ["O", 0.413, 0.0785, 0.4742], ["O", 0.8175, 0.7743, 0.8053], ["O", 0.2516, 0.2187, 0.2916], ["O", 0.2531, 0.6053, 0.3619], ["O", 0.1334, 0.6514, 0.8966], ["O", 0.2421, 0.721, 0.6156], ["O", 0.3473, 0.0642, 0.7622], ["O", 0.2327, 0.3989, 0.42], ["Si", 0.2506, 0.7126, 0.5581], ["Al", 0.852, 0.1665, 0.6119], ["O", 0.2805, 0.094, 0.8585], ["Al", 0.1543, 0.1458, 0.8534], ["O", 0.5813, 0.5906, 0.2435], ["Si", 0.5414, 0.1286, 0.62], ["Si", 0.9829, 0.1794, 0.5056], ["O", 0.9383, 0.3612, 0.7319], ["O", 0.7148, 0.2187, 0.2128], ["Al", 0.6113, 0.4534, 0.2318], ["Si", 0.5985, 0.1689, 0.3376], ["O", 0.2788, 0.5736, 0.8262], ["Al", 0.8946, 0.9394, 0.6873], ["O", 0.8846, 0.794, 0.2395], ["O", 0.723, 0.2912, 0.3039], ["O", 0.0014, 0.3094, 0.6409], ["O", 0.8283, 0.9998, 0.3585], ["Si", 0.6621, 0.9257, 0.8581], ["O", 0.8297, 0.6291, 0.3977], ["Si", 0.3571, 0.1617, 0.8062], ["O", 0.1346, 0.2902, 0.7076], ["O", 0.08, 0.7306, 0.2266], ["Si", 0.7046, 0.4368, 0.6068], ["O", 0.1046, 0.0575, 0.6821], ["O", 0.9587, 0.4144, 0.2478], ["O", 0.9101, 0.0519, 0.6338], ["Si", 0.8498, 0.6971, 0.3434], ["O", 0.1798, 0.5451, 0.6884], ["O", 0.9587, 0.0198, 0.7523], ["Si", 0.3029, 0.632, 0.306], ["O", 0.2737, 0.7526, 0.285], ["O", 0.0849, 0.1086, 0.4002], ["O", 0.4008, 0.6652, 0.4438], ["O", 0.9685, 0.8645, 0.3483], ["O", 0.8274, 0.5319, 0.7366], ["O", 0.7286, 0.9493, 0.7996], ["O", 0.6827, 0.1178, 0.6202], ["O", 0.9256, 0.2503, 0.5478], ["O", 0.2316, 0.2063, 0.7911], ["Si", 0.8727, 0.6344, 0.6875], ["O", 0.8842, 0.4456, 0.4877], ["Si", 0.6976, 0.6875, 0.8472], ["O", 0.1301, 0.564, 0.4421], ["O", 0.9966, 0.3664, 0.8659], ["Al", 0.1353, 0.1467, 0.7371], ["Si", 0.4699, 0.6798, 0.4976], ["O", 0.8499, 0.1496, 0.2786], ["Si", 0.1804, 0.6888, 0.6719], ["O", 0.721, 0.8996, 0.7047], ["Si", 0.2414, 0.8415, 0.244], ["O", 0.8914, 0.0171, 0.5172], ["O", 0.1659, 0.2834, 0.8881], ["O", 0.2728, 0.8459, 0.5273], ["Al", 0.5406, 0.2239, 0.446], ["O", 0.4739, 0.2847, 0.2385], ["O", 0.8807, 0.8728, 0.4333], ["O", 0.8362, 0.4144, 0.5953], ["O", 0.59, 0.3873, 0.4669], ["O", 0.2677, 0.8069, 0.7103], ["Al", 0.1195, 0.5537, 0.8458], ["O", 0.5045, 0.3014, 0.8146], ["Si", 0.8153, 0.2726, 0.2606], ["Si", 0.4381, 0.6824, 0.8159], ["O", 0.7318, 0.0849, 0.8756], ["Si", 0.2588, 0.5589, 0.4166], ["O", 0.3618, 0.6674, 0.5404], ["O", 0.6141, 0.0291, 0.3279], ["O", 0.4983, 0.5522, 0.5039], ["O", 0.2219, 0.0492, 0.5422], ["O", 0.6968, 0.8733, 0.2758], ["O", 0.5777, 0.2906, 0.6256], ["Si", 0.9173, 0.6646, 0.2443], ["O", 0.9707, 0.2279, 0.4496], ["Al", 0.0922, 0.1843, 0.6459], ["O", 0.9774, 0.0303, 0.846], ["Al", 0.9245, 0.4125, 0.546], ["O", 0.889, 0.7829, 0.6962], ["Si", 0.6134, 0.7039, 0.2861], ["O", 0.7854, 0.3553, 0.8094], ["O", 0.6974, 0.6746, 0.3294], ["Si", 0.3472, 0.017, 0.5274], ["Si", 0.0615, 0.3847, 0.6938], ["O", 0.6141, 0.2067, 0.3942], ["H", 0.0508, 0.4407, 0.2609], ["H", 0.8577, 0.8132, 0.2084], ["H", 0.3781, 0.8051, 0.1933], ["H", 0.7596, 0.2593, 0.1821], ["H", 0.173, 0.7509, 0.8936], ["H", 0.6318, 0.2545, 0.918], ["H", 0.2559, 0.367, 0.8915], ["H", 0.0573, 0.3254, 0.8779]]}, "structure_after_r2scan": {"lattice_angstrom": [[11.0, 0.0, 0.0], [-5.5, 9.526, 0.0], [0.0, 0.0, 27.388]], "sites_fractional": [["Mo", 0.1427, 0.5915, 0.0475], ["S", 0.8123, 0.2607, 0.992], ["S", 0.812, 0.2583, 0.1048], ["Mo", 0.3113, 0.9258, 0.0475], ["S", 0.9745, 0.5908, 0.9913], ["S", 0.9788, 0.5929, 0.1058], ["Mo", 0.1443, 0.0918, 0.0479], ["S", 0.811, 0.7585, 0.9916], ["S", 0.8115, 0.7603, 0.1055], ["Mo", 0.3109, 0.4258, 0.0478], ["S", 0.9777, 0.0919, 0.9907], ["S", 0.9783, 0.0922, 0.1051], ["Mo", 0.4775, 0.7587, 0.0475], ["S", 0.1443, 0.4261, 0.9907], ["S", 0.1447, 0.4261, 0.1049], ["Mo", 0.4774, 0.2593, 0.0486], ["S", 0.1434, 0.9245, 0.9908], ["S", 0.1458, 0.926, 0.1051], ["Mo", 0.644, 0.593, 0.0489], ["S", 0.3119, 0.2589, 0.9912], ["S", 0.3098, 0.2589, 0.1052], ["Mo", 0.8111, 0.926, 0.048], ["S", 0.4785, 0.5922, 0.9908], ["S", 0.4762, 0.5926, 0.1052], ["Mo", 0.6439, 0.0921, 0.0481], ["S", 0.3105, 0.7583, 0.9904], ["S", 0.3097, 0.757, 0.1035], ["Mo", 0.8108, 0.4269, 0.0493], ["S", 0.4787, 0.0941, 0.9908], ["S", 0.4771, 0.0919, 0.1049], ["Mo", 0.9777, 0.7586, 0.0485], ["S", 0.6445, 0.4273, 0.9924], ["S", 0.6423, 0.4259, 0.1065], ["Mo", 0.9791, 0.2589, 0.048], ["S", 0.6443, 0.9262, 0.9909], ["S", 0.6434, 0.9252, 0.1051], ["O", 0.6954, 0.3126, 0.8924], ["O", 0.5616, 0.0101, 0.7459], ["Al", 0.8151, 0.271, 0.8623], ["Al", 0.6658, 0.4047, 0.8429], ["O", 0.4927, 0.7503, 0.7636], ["Si", 0.3719, 0.1904, 0.2738], ["O", 0.0233, 0.7368, 0.4627], ["O", 0.7527, 0.5672, 0.6497], ["O", 0.4705, 0.082, 0.5678], ["O", 0.7256, 0.5712, 0.8662], ["Si", 0.251, 0.2258, 0.5492], ["Al", 0.4064, 0.9931, 0.7205], ["Si", 0.8843, 0.9507, 0.8027], ["O", 0.212, 0.2582, 0.6014], ["Al", 0.1832, 0.34, 0.3021], ["Si", 0.5501, 0.4604, 0.5163], ["O", 0.5388, 0.6231, 0.8328], ["O", 0.413, 0.3257, 0.5378], ["O", 0.0412, 0.5809, 0.7956], ["O", 0.0203, 0.659, 0.67], ["O", 0.4715, 0.6944, 0.3048], ["O", 0.3658, 0.9033, 0.1977], ["O", 0.8004, 0.5552, 0.2153], ["O", 0.462, 0.18, 0.3193], ["O", 0.2251, 0.5005, 0.2766], ["Al", 0.7841, 0.875, 0.4907], ["O", 0.6666, 0.5151, 0.5589], ["Si", 0.9515, 0.9896, 0.3807], ["O", 0.6181, 0.8465, 0.4957], ["O", 0.9175, 0.6577, 0.2998], ["O", 0.1551, 0.254, 0.51], ["O", 0.0662, 0.3081, 0.3486], ["Si", 0.9049, 0.4719, 0.7672], ["Si", 0.7524, 0.0331, 0.3092], ["Si", 0.6189, 0.9046, 0.7468], ["O", 0.7214, 0.8311, 0.8837], ["O", 0.4464, 0.0696, 0.6641], ["Si", 0.032, 0.5983, 0.4759], ["Si", 0.8812, 0.735, 0.4454], ["O", 0.2808, 0.025, 0.2552], ["O", 0.5002, 0.8384, 0.8532], ["O", 0.7859, 0.7161, 0.4915], ["O", 0.0983, 0.5995, 0.5332], ["Si", 0.0922, 0.2783, 0.4044], ["O", 0.4222, 0.0977, 0.4753], ["O", 0.8209, 0.7833, 0.8062], ["O", 0.262, 0.2433, 0.2905], ["O", 0.2637, 0.6306, 0.3603], ["O", 0.1293, 0.6639, 0.8963], ["O", 0.2381, 0.7326, 0.6143], ["O", 0.3489, 0.0712, 0.7636], ["O", 0.2402, 0.4196, 0.4179], ["Si", 0.2528, 0.7288, 0.5568], ["Al", 0.857, 0.1792, 0.6113], ["O", 0.2834, 0.1026, 0.8595], ["Al", 0.1578, 0.1548, 0.8546], ["O", 0.5965, 0.6204, 0.2395], ["Si", 0.5473, 0.1456, 0.62], ["Si", 0.99, 0.1973, 0.5042], ["O", 0.9393, 0.3732, 0.7313], ["O", 0.7086, 0.241, 0.2166], ["Al", 0.6231, 0.4803, 0.228], ["Si", 0.6089, 0.1943, 0.3379], ["O", 0.283, 0.5837, 0.8296], ["Al", 0.8966, 0.9516, 0.6887], ["O", 0.9007, 0.8261, 0.2356], ["O", 0.7382, 0.3185, 0.3063], ["O", 0.0033, 0.3221, 0.6407], ["O", 0.835, 0.0207, 0.3572], ["Si", 0.6675, 0.9345, 0.8607], ["O", 0.8376, 0.6493, 0.3944], ["Si", 0.3596, 0.17, 0.8072], ["O", 0.1349, 0.3017, 0.7082], ["O", 0.092, 0.7583, 0.2247], ["Si", 0.7111, 0.457, 0.6059], ["O", 0.1073, 0.0698, 0.6832], ["O", 0.9638, 0.4333, 0.2447], ["O", 0.9116, 0.0634, 0.6348], ["Si", 0.8584, 0.7194, 0.3404], ["O", 0.1827, 0.5571, 0.6872], ["O", 0.961, 0.032, 0.7537], ["Si", 0.3098, 0.654, 0.304], ["O", 0.2853, 0.777, 0.2823], ["O", 0.0923, 0.1291, 0.3985], ["O", 0.3992, 0.6853, 0.4442], ["O", 0.9765, 0.8867, 0.3456], ["O", 0.8299, 0.5444, 0.7385], ["O", 0.7317, 0.9578, 0.8016], ["O", 0.689, 0.1359, 0.618], ["O", 0.9315, 0.2657, 0.5471], ["O", 0.2343, 0.2153, 0.7921], ["Si", 0.8755, 0.6471, 0.6895], ["O", 0.8861, 0.4586, 0.4866], ["Si", 0.7024, 0.6963, 0.8487], ["O", 0.126, 0.5746, 0.4379], ["O", 0.0002, 0.3769, 0.8672], ["Al", 0.1374, 0.1587, 0.7381], ["Si", 0.4743, 0.7001, 0.4968], ["O", 0.8569, 0.1713, 0.277], ["Si", 0.1838, 0.7016, 0.6715], ["O", 0.7228, 0.9097, 0.7065], ["Si", 0.2539, 0.8679, 0.2416], ["O", 0.8988, 0.0342, 0.5148], ["O", 0.1708, 0.2932, 0.8894], ["O", 0.2709, 0.8609, 0.5261], ["Al", 0.548, 0.244, 0.4472], ["O", 0.4851, 0.3135, 0.2373], ["O", 0.8881, 0.8918, 0.4308], ["O", 0.8445, 0.4385, 0.5934], ["O", 0.5945, 0.4062, 0.4682], ["O", 0.2777, 0.821, 0.7086], ["Al", 0.1222, 0.5645, 0.8469], ["O", 0.5075, 0.3093, 0.8158], ["Si", 0.8214, 0.2952, 0.2611], ["Si", 0.4422, 0.6927, 0.8188], ["O", 0.7369, 0.0939, 0.8779], ["Si", 0.2621, 0.5783, 0.4148], ["O", 0.3706, 0.691, 0.5408], ["O", 0.6228, 0.0538, 0.3275], ["O", 0.5001, 0.5705, 0.5026], ["O", 0.2269, 0.0684, 0.541], ["O", 0.702, 0.8961, 0.2746], ["O", 0.5834, 0.3079, 0.622], ["Si", 0.9286, 0.6936, 0.241], ["O", 0.978, 0.2473, 0.4484], ["Al", 0.0939, 0.1953, 0.6469], ["O", 0.981, 0.0388, 0.8473], ["Al", 0.9298, 0.4278, 0.5448], ["O", 0.8922, 0.7958, 0.6982], ["Si", 0.6209, 0.7266, 0.284], ["O", 0.791, 0.3663, 0.8106], ["O", 0.7056, 0.6971, 0.3269], ["Si", 0.35, 0.0322, 0.5274], ["Si", 0.0634, 0.3973, 0.6936], ["O", 0.6203, 0.2283, 0.3949], ["H", 0.0557, 0.4624, 0.2585], ["H", 0.8427, 0.8246, 0.2091], ["H", 0.3842, 0.83, 0.1882], ["H", 0.7417, 0.2348, 0.1846], ["H", 0.1699, 0.7634, 0.892], ["H", 0.6272, 0.2495, 0.9156], ["H", 0.2602, 0.3788, 0.8898], ["H", 0.0607, 0.3359, 0.8791]]}, "definitions": "The barrier for holes is the channel's valence edge less the insulator's, and that for electrons is the insulator's conduction edge less the channel's. By our own rule, the glass's valence edge passes over one filled level for every 20 anions, which in oxides usually puts it 0.2 to 0.7 eV under the highest, and with nitrogen can put it further. Its conduction edge passes over up to as many empty levels that are spread over fewer than ten atoms.", "run_times": ["r²SCAN and HSE06 on the channel in our DFT code, 2 runs (3 to 12 atoms): 8 to 30 s each on 16 vCPUs (AMD EPYC, Intel Xeon).", "melt, quench and vibrations of the glass with PET-MAD, 6 runs (114 atoms): 998 to 3,211 s each on 4 vCPUs (AMD EPYC, Intel Xeon).", "r²SCAN relaxation of the glass in our DFT code, 6 runs (114 atoms): 89 to 119 s each on 16 vCPUs (AMD EPYC).", "levels of the glass in our DFT code, once with HSE06 and twice with dielectric-dependent PBE0, 6 runs (114 atoms): 182 to 553 s each on 16 vCPUs (AMD EPYC).", "melt and quench of the film with PET-MAD, 16 runs (143 atoms): 2,276 to 3,042 s each on 4 vCPUs (AMD EPYC).", "relaxation of the sheet on the film with PET-MAD and D3, 16 runs (179 atoms): 385 to 2,686 s each on 4 vCPUs (AMD EPYC).", "r²SCAN+rVV10 relaxation of the stack in our DFT code, 16 runs (179 atoms): 62 to 176 s each on 16 vCPUs (AMD EPYC, Intel Xeon)."]}